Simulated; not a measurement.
{"formula": "CoPa4O10", "space_group": "I4/m", "property": "band gap", "method": {"name": "HSE06, without phonons or spin–orbit coupling", "program": "The DFT code, with its own PAW data", "known_error": "We have no test on such magnets, and in our tests on four magnetic dioxides of actinides HSE06 missed the measured gap by 0.3 eV on average."}, "notes": ["HSE06 can hold up moments and open a false gap in a compound that is really a metal, as many with one d electron or a mixed valence are.", "HSE06 with spin–orbit coupling isn't set up here for magnets.", "Spin–orbit coupling, which is left out, splits a partly filled f shell, and may change this gap markedly.", "The remaining notes are on the crystal's structure and ground state.", "Few compounds of Pa have been made, so a missing competing phase is likelier than usual.", "A partly filled 5f shell has several states in r²SCAN, and a calculation can end in one that is up to 0.1 eV per atom above the lowest, with another gap and another ranking of the magnetic orders.", "r²SCAN+U can choose the wrong magnetic order, or give one to a crystal that really has none."], "caution": "The crystal's structure or ground state is in some doubt; see the notes after the results.", "structure": {"cell": {"a": 8.483, "c": 5.356}, "sites": [["Co", "2a", 0, 0, 0], ["Pa", "8h", 0.2044, 0.3978, 0], ["O", "4d", 0, 0.5, 0.25], ["O", "16i", 0.1003, 0.202, 0.2522]], "relaxed_in": "r²SCAN+U (U = 2.3 eV on Co)", "starting_structure": "a calculated one from the Alexandria database"}, "values": {"band_gap_eV": 0.16, "gap_type": null, "least_direct_gap_eV": null, "band_gap_with_spin_orbit_eV": null, "sizes_of_the_largest_moments_within_atomic_spheres_μB": {"Co": 2.77, "Pa": 0.64}}, "ground_state": {"method": "r²SCAN+U", "program": "dft", "energy_above_hull_meV_per_atom": 90, "band_gap_eV": 0.0, "band_gap_with_spin_orbit_eV": 0.0, "magnetic_order": "ferrimagnetic", "kind_of_order_is_decided_in_this_method": false}, "notes_on_the_results": {"notes": ["By itself the majority spin has a gap of 4.79 eV, and the minority spin one of 0.16.", "The band edges were sought over the whole zone, but the least direct gap wasn't.", "HSE06's state is the lowest that the DFT code found in a search among other orbitals, spin states and valences, in the ground state's cell and magnetic order.", "It lies 1.6 meV per atom below the state that HSE06 reaches without a search, which has no gap.", "So the result hangs on a very small difference in energy.", "Atoms of Pa whose moments are alike in size in r²SCAN+U, at about 0.37 μB, have from 0.18 to 0.64 μB in it.", "Its electrons have less symmetry than the structure, which wasn't relaxed in that state.", "A distortion would probably widen the gap.", "The search can miss a lower state, and doesn't try orders of the charges or orbitals that need a larger cell.", "The gap is from a k-mesh of 125 points, and changes by under 1% on one of 343.", "The remaining notes are on the crystal's structure and ground state.", "The lowest calculated mixture of competing phases rests on the fitted energy of Co, with which that metal's compounds are usually off by 0.1 eV for each of its atoms, and seldom by over 0.3. Alloys and other metal-rich compounds of Co are left out in r²SCAN+U, and one of them might lower the mixture.", "The ground state's moments on protactinium are the spins alone, without the orbital moments that spin–orbit coupling brings. The real moments on protactinium, and their order, may be quite different, or they may vanish.", "The magnetic order is undecided, since the lowest states are too close to rank with confidence.", "The Co ions lie on a symmetry axis and, by a rough count from the net moment, may have their d level partly filled. Uniform strains that split it led to no clearly lower state, but no run started from a Jahn–Teller distortion that alternates from ion to ion. So r²SCAN+U could have missed a gap that needs such a distortion, or an order of the orbitals or charges.", "The ground state's Fermi level lies about 0.4 eV above a gap of about 3.2 eV, with 2 electrons between them for every 15 atoms. r²SCAN puts the filled 5f levels of protactinium too high and the empty ones too low, which can close a gap, and then makes its magnetic order unreliable.", "The crystal comes out as a metal with its U, which suits insulators: a U favours moments, and an order of charges or orbitals that would open a gap can be missed.", "Spin–orbit coupling takes the ground state's density of states at the Fermi level from 0.45 to 0.65 per eV per atom. So large a change may come from a sharp peak, and is then unreliable."]}, "run_times": {"this_property": ["HSE06 single point (15 atoms, 5×5×5 k-mesh, spin-polarised): 1.9 min on 16 vCPUs (Intel Xeon).", "HSE06 search for a lower state of the electrons (15 atoms, 5×5×5 k-mesh, spin-polarised): 66 min on 16 vCPUs (Intel Xeon).", "HSE06 single point with a search for the band edges (15 atoms, 5×5×5 k-mesh, spin-polarised): 95 s on 16 vCPUs (Intel Xeon).", "HSE06 single point with a search for the band edges, on a denser k-mesh (15 atoms, 7×7×7 k-mesh, spin-polarised): 4.9 min on 16 vCPUs (Intel Xeon).", "Together these used 20 vCPU-hours."]}}